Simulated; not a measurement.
{"material": "amorphous Ta₀.₈Sc₀.₂O₁.₆₇N₀.₄₂ on Si", "family": "amorphous insulators on silicon, germanium and other cubic channels", "design": {"channel": "Si", "host": "Ta", "guest": "Sc", "share": 0.2, "nitrogen": 0.2}, "what": "one cell of amorphous Ta₀.₈Sc₀.₂O₁.₆₇N₀.₄₂", "formula": "Sc6Ta25N13O52", "method": "Quenched from the melt with the learned potential PET-MAD, which also gave the vibrations, and relaxed with its cell in r²SCAN (our DFT code). The gap with vibrations is from one snapshot, so its difference from the gap at rest is noisy. A gap is at Γ. It passes over one filled level for every 20 anions, and up to as many empty ones that are spread over fewer than ten atoms. The optical permittivity is from r²SCAN in VASP.", "check_against_measurements": {"summary": "This method failed its check, against internal photoemission from one group on 12 channels and photoemission from seven groups on silicon. Between channels, a change in the insulator's conduction edge over the channel's valence edge was 0.68 eV off (root mean square), where 0.5 was allowed and predicting no change gives 0.70. A change of insulator was 0.69 eV off for electrons, against 0.64, and 0.87 for holes, against 0.92. Without silica, both were about twice as far off as predicting no change. Against internal photoemission, the conduction edges of insulators other than silica lay 0.5 eV too low on silicon, on average, and 0.5 eV too high on germanium. Barriers for holes were 0.7 eV too high on average, and Al₂O₃'s and HfO₂'s on silicon 0.9 to 2.3 eV too high. Nine of the alloy channels weren't compared, SiGe among them. The channel's gap, which the barrier for electrons subtracts, is unchecked, as are the density, the permittivity and the bonds.", "properties": {}}, "caveats": ["By our own rule, a cell is partly crystallised if its cations' strongest Bragg peak is over half a perfect crystal's. Glassy ones have 0.15 to 0.4 of it, and some lie between.", "The hybrid's gaps of these glasses can miss those of real films by about 2 eV either way. Silica's is 9.9 eV against a measured 8.9 (Afanas'ev and Stesmans, 2000)."], "quench_ps": 14.1, "partly_crystallised": false, "density_g_cm3": 7.106, "optical_permittivity_zz": 4.864, "gap_ev": {"r2scan": 3.152, "hse06": 4.001, "dielectric_dependent_pbe0": 4.402, "dielectric_dependent_pbe0_with_vibrations": 4.351}, "cations": {"Sc": {"anions_around": 6.0, "median_bond_angstrom": 2.138}, "Ta": {"anions_around": 5.6, "median_bond_angstrom": 1.979}}, "largest_force_left_ev_angstrom": 0.042, "structure_from_learned_potential": {"lattice_angstrom": [[11.091, 0.0, 0.0], [0.0, 11.091, 0.0], [0.0, 0.0, 11.091]], "sites_fractional": [["O", 0.3977, 0.4867, 0.2342], ["O", 0.2106, 0.0021, 0.245], ["Sc", 0.5387, 0.727, 0.3709], ["Ta", 0.9239, 0.1616, 0.3381], ["O", 0.4968, 0.3387, 0.8564], ["O", 0.7595, 0.7116, 0.6377], ["O", 0.6272, 0.911, 0.7312], ["O", 0.4198, 0.1415, 0.2725], ["Ta", 0.631, 0.2358, 0.7561], ["Ta", 0.988, 0.4623, 0.5038], ["O", 0.4641, 0.8278, 0.8623], ["Ta", 0.2633, 0.8199, 0.2852], ["O", 0.5676, 0.8909, 0.0896], ["Sc", 0.9092, 0.6584, 0.7265], ["O", 0.481, 0.184, 0.6623], ["O", 0.0847, 0.3805, 0.6312], ["Ta", 0.026, 0.8892, 0.5081], ["O", 0.1111, 0.7203, 0.9751], ["N", 0.16, 0.5336, 0.4517], ["O", 0.2678, 0.2375, 0.5315], ["Ta", 0.237, 0.5779, 0.6087], ["N", 0.2064, 0.9431, 0.9016], ["O", 0.097, 0.1409, 0.7035], ["Ta", 0.7295, 0.9261, 0.1984], ["Ta", 0.4247, 0.1969, 0.928], ["O", 0.9722, 0.7386, 0.5641], ["Sc", 0.8054, 0.7267, 0.4595], ["O", 0.3373, 0.7178, 0.6128], ["N", 0.573, 0.116, 0.8886], ["O", 0.9194, 0.8079, 0.832], ["O", 0.3579, 0.946, 0.6796], ["O", 0.3935, 0.2979, 0.0693], ["Sc", 0.3023, 0.7882, 0.949], ["Ta", 0.1898, 0.016, 0.0761], ["Ta", 0.8198, 0.4436, 0.9316], ["O", 0.4876, 0.5493, 0.9983], ["O", 0.7182, 0.4779, 0.0601], ["Ta", 0.4671, 0.8109, 0.6858], ["N", 0.6985, 0.8204, 0.3238], ["O", 0.3007, 0.6239, 0.8593], ["Ta", 0.2191, 0.0166, 0.7526], ["Ta", 0.1319, 0.5712, 0.8878], ["Ta", 0.3765, 0.3086, 0.236], ["Ta", 0.5615, 0.4993, 0.1369], ["O", 0.8544, 0.4982, 0.6053], ["O", 0.5555, 0.8447, 0.537], ["O", 0.8994, 0.6927, 0.1066], ["N", 0.1705, 0.4306, 0.9769], ["O", 0.6405, 0.6066, 0.4753], ["O", 0.303, 0.1591, 0.8203], ["N", 0.3456, 0.4527, 0.6582], ["N", 0.9798, 0.3061, 0.4433], ["O", 0.8597, 0.0175, 0.264], ["N", 0.1038, 0.5982, 0.7133], ["Ta", 0.6726, 0.5531, 0.6373], ["Sc", 0.6146, 0.9325, 0.9137], ["O", 0.7662, 0.2317, 0.3494], ["N", 0.2138, 0.3506, 0.2515], ["Ta", 0.6794, 0.9775, 0.5757], ["O", 0.7436, 0.5456, 0.806], ["N", 0.6208, 0.0647, 0.2156], ["N", 0.1526, 0.6906, 0.229], ["O", 0.1586, 0.1808, 0.0519], ["O", 0.4316, 0.8869, 0.3228], ["O", 0.5348, 0.6382, 0.7147], ["O", 0.4685, 0.3123, 0.4118], ["O", 0.6043, 0.0835, 0.4646], ["O", 0.3741, 0.0688, 0.0465], ["O", 0.0259, 0.0765, 0.4625], ["O", 0.0529, 0.4939, 0.2102], ["O", 0.8305, 0.9279, 0.5237], ["O", 0.5762, 0.3346, 0.2161], ["O", 0.0312, 0.9437, 0.0671], ["O", 0.5893, 0.6326, 0.2232], ["O", 0.901, 0.5706, 0.3811], ["Ta", 0.4345, 0.3216, 0.5805], ["Ta", 0.0941, 0.3417, 0.1009], ["O", 0.9958, 0.2206, 0.2091], ["O", 0.3472, 0.6738, 0.3463], ["N", 0.3152, 0.8578, 0.1158], ["Ta", 0.603, 0.1935, 0.3285], ["O", 0.1697, 0.858, 0.427], ["Ta", 0.9821, 0.6566, 0.25], ["Ta", 0.9492, 0.8159, 0.9925], ["O", 0.9516, 0.5555, 0.8914], ["Sc", 0.4453, 0.5155, 0.8247], ["N", 0.5974, 0.3869, 0.6421], ["O", 0.1065, 0.9212, 0.6507], ["O", 0.7891, 0.8913, 0.0266], ["O", 0.9538, 0.7969, 0.3444], ["Ta", 0.4525, 0.9841, 0.1816], ["O", 0.7228, 0.1198, 0.668], ["O", 0.761, 0.3082, 0.8446], ["Ta", 0.2268, 0.5353, 0.2885], ["Ta", 0.1057, 0.2264, 0.5604], ["O", 0.9371, 0.3577, 0.0234]]}, "structure_after_r2scan": {"lattice_angstrom": [[11.098, 0.108, -0.144], [0.108, 10.869, -0.02], [-0.144, -0.02, 11.254]], "sites_fractional": [["O", 0.3995, 0.4904, 0.2368], ["O", 0.1669, 0.9891, 0.2398], ["Sc", 0.5388, 0.7265, 0.3682], ["Ta", 0.9307, 0.1519, 0.3312], ["O", 0.498, 0.3407, 0.8566], ["O", 0.7564, 0.7133, 0.6315], ["O", 0.6217, 0.9054, 0.7313], ["O", 0.4246, 0.1384, 0.2688], ["Ta", 0.6306, 0.2304, 0.7614], ["Ta", 0.9852, 0.4623, 0.4937], ["O", 0.4653, 0.8208, 0.8602], ["Ta", 0.2579, 0.8332, 0.2912], ["O", 0.5706, 0.8831, 0.0878], ["Sc", 0.9059, 0.6551, 0.7268], ["O", 0.4805, 0.1803, 0.6673], ["O", 0.0947, 0.3868, 0.6157], ["Ta", 0.0284, 0.8836, 0.5154], ["O", 0.1099, 0.7304, 0.98], ["N", 0.1572, 0.5416, 0.4515], ["O", 0.2725, 0.2286, 0.5276], ["Ta", 0.2261, 0.5726, 0.6153], ["N", 0.2157, 0.9438, 0.9024], ["O", 0.0992, 0.1475, 0.7002], ["Ta", 0.7326, 0.9158, 0.194], ["Ta", 0.4265, 0.2008, 0.933], ["O", 0.9745, 0.7291, 0.5658], ["Sc", 0.8074, 0.7228, 0.4586], ["O", 0.3275, 0.7128, 0.6246], ["N", 0.5731, 0.1141, 0.8932], ["O", 0.9132, 0.8133, 0.8244], ["O", 0.3554, 0.9493, 0.6803], ["O", 0.4093, 0.3089, 0.0727], ["Sc", 0.3133, 0.7871, 0.9546], ["Ta", 0.1852, 0.0142, 0.0715], ["Ta", 0.8183, 0.4459, 0.932], ["O", 0.4804, 0.5572, 0.9986], ["O", 0.7109, 0.479, 0.0516], ["Ta", 0.4642, 0.8086, 0.6841], ["N", 0.7005, 0.8167, 0.3244], ["O", 0.2954, 0.623, 0.8644], ["Ta", 0.2204, 0.0199, 0.7557], ["Ta", 0.1284, 0.5756, 0.8956], ["Ta", 0.3802, 0.3106, 0.2379], ["Ta", 0.5568, 0.4973, 0.1336], ["O", 0.8522, 0.4959, 0.593], ["O", 0.5479, 0.8423, 0.5371], ["O", 0.8964, 0.715, 0.1146], ["N", 0.1687, 0.4321, 0.9833], ["O", 0.6384, 0.6016, 0.4713], ["O", 0.303, 0.1645, 0.8255], ["N", 0.3457, 0.4481, 0.6578], ["N", 0.9833, 0.3031, 0.4353], ["O", 0.8662, 0.0083, 0.2521], ["N", 0.098, 0.5925, 0.7235], ["Ta", 0.6721, 0.548, 0.6306], ["Sc", 0.6176, 0.9264, 0.9116], ["O", 0.7725, 0.2191, 0.3526], ["N", 0.2179, 0.3538, 0.2539], ["Ta", 0.6799, 0.9692, 0.5793], ["O", 0.7516, 0.5443, 0.7951], ["N", 0.6268, 0.0577, 0.2196], ["N", 0.1538, 0.6995, 0.2316], ["O", 0.1662, 0.1856, 0.0595], ["O", 0.4291, 0.8913, 0.3197], ["O", 0.5357, 0.6335, 0.7093], ["O", 0.4691, 0.3095, 0.4114], ["O", 0.6071, 0.0808, 0.4689], ["O", 0.3752, 0.0722, 0.0484], ["O", 0.03, 0.0719, 0.4625], ["O", 0.0546, 0.5002, 0.2093], ["O", 0.834, 0.9267, 0.5278], ["O", 0.5843, 0.3346, 0.2241], ["O", 0.0217, 0.9643, 0.036], ["O", 0.5865, 0.6325, 0.2187], ["O", 0.8985, 0.5712, 0.3716], ["Ta", 0.4361, 0.3171, 0.5792], ["Ta", 0.0943, 0.346, 0.1063], ["O", 0.995, 0.2223, 0.2064], ["O", 0.3466, 0.6768, 0.3522], ["N", 0.3133, 0.8674, 0.1211], ["Ta", 0.6082, 0.1896, 0.3315], ["O", 0.1759, 0.8579, 0.4395], ["Ta", 0.9828, 0.664, 0.2503], ["Ta", 0.9462, 0.8224, 0.9824], ["O", 0.9467, 0.5687, 0.9034], ["Sc", 0.4439, 0.5183, 0.8239], ["N", 0.6004, 0.38, 0.6413], ["O", 0.1042, 0.9195, 0.6594], ["O", 0.7829, 0.8944, 0.0149], ["O", 0.9596, 0.8, 0.353], ["Ta", 0.4585, 0.9814, 0.1762], ["O", 0.7214, 0.1108, 0.6762], ["O", 0.7618, 0.3059, 0.8473], ["Ta", 0.2301, 0.544, 0.2956], ["Ta", 0.1111, 0.2235, 0.5546], ["O", 0.9371, 0.3605, 0.0231]]}, "run_times": ["r²SCAN and HSE06 on the channel's crystal in our DFT code (8 atoms): 26 s on 16 vCPUs (Intel Xeon).", "melt, quench and vibrations of the glass with PET-MAD, 6 runs (96 atoms): 1,120 to 2,317 s each on 4 vCPUs (AMD EPYC, Intel Xeon).", "r²SCAN relaxation of the glass in our DFT code, 6 runs (96 atoms): 196 to 384 s each on 16 vCPUs (AMD EPYC, Intel Xeon).", "levels of the glass in our DFT code, once with HSE06 and twice with dielectric-dependent PBE0, 6 runs (96 atoms): 262 to 320 s each on 16 vCPUs (AMD EPYC, Intel Xeon).", "melt and quench of the insulator on the channel with PET-MAD, 10 runs (214 atoms): 662 to 1,153 s each on 16 vCPUs (AMD EPYC, Intel Xeon).", "r²SCAN relaxation of the stack in our DFT code, 10 runs (214 atoms): 136 to 565 s each on 16 vCPUs (AMD EPYC, Intel Xeon)."]}